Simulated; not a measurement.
{"formula": "AgZn3", "space_group": "Pmmn", "property": "plasma frequency and Fermi velocity", "method": {"name": "r²SCAN", "program": "The DFT code and BoltzTraP2 26.3.1", "known_error": "In our tests on 28 metals, its plasma frequencies missed the measured ones by 13% in the median and were mostly too high, most of all in the magnets Fe and FeSn, at 1.7 and 2.6 times the measured."}, "notes": ["BoltzTraP2 interpolated the bands from 5208 irreducible k-points. The sums over the Fermi surface are at 300 K, without spin–orbit coupling. The plasma frequency is Drude's, unscreened. All electrons are taken to have one mean free path λ, which isn't calculated. Correlations that make electrons heavier are left out."], "structure": {"origin_choice": 2, "cell": {"a": 4.383, "b": 5.573, "c": 4.842}, "sites": [["Ag", "2a", 0.25, 0.25, 0.1569], ["Zn", "2b", 0.25, 0.75, 0.1801], ["Zn", "4e", 0.25, 0.0018, 0.6617]], "relaxed_in": "r²SCAN", "starting_structure": "a calculated one from the Open Quantum Materials Database"}, "values": {"plasma_frequency_eV": 8.3, "rms_fermi_velocity_1e5_m_per_s": 13.4, "resistivity_times_mean_free_path_1e-16_ohm_m2": 9.87, "lowest_plasma_frequency_eV": 7.59, "highest_plasma_frequency_eV": 8.83, "resistivity_times_mean_free_path_along_best_axis_1e-16_ohm_m2": 9.24, "resistivity_times_mean_free_path_along_worst_axis_1e-16_ohm_m2": 11.0}, "ground_state": {"method": "r²SCAN", "program": "dft", "energy_above_hull_meV_per_atom": 1, "magnetic_order": "none"}, "notes_on_the_results": {"notes": ["The plasma frequency is 8.83 eV along a, 8.44 along b and 7.59 along c, with a root mean square of 8.30. On their own k-mesh, these sums have 0.22 states per eV and atom at the Fermi level.", "The resistivity times λ is 9.24 × 10⁻¹⁶ Ω m² along a, 9.50 along b and 11.0 along c, with a harmonic mean of 9.87."]}, "run_times": {"this_property": ["r²SCAN single point with band energies (8 atoms, 360 k-points, bands at 112 k-points): 10 s on 4 vCPUs (AMD EPYC).", "r²SCAN single point with band energies, 12 runs (8 atoms, 360 k-points): from 8 s (bands at 300 k-points) to 17 s (bands at 1,302 k-points) on 16 vCPUs, summing to 2.5 min.", "BoltzTraP2, band interpolation and Boltzmann transport, 4 runs (8 atoms, 4 bands): from 7 s (300 irreducible k-points) to 23 s (1,870 irreducible k-points) on 4 vCPUs (AMD EPYC), summing to 47 s.", "BoltzTraP2, band interpolation and Boltzmann transport (8 atoms, 4 bands, 5,208 irreducible k-points): 2.0 min on 32 vCPUs (AMD EPYC).", "Together these used 1.8 vCPU-hours."]}}